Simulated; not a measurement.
{"formula": "Sr2ZnWO6", "space_group": "I4/m", "property": "orbital make-up of the electronic states", "method": {"name": "r²SCAN, with Löwdin's projections of the states", "program": "our DFT code", "known_error": "In our tests on 61 crystals, our DFT code and VASP agreed within 0.05 eV on a centre and 1 point on a share nine times in ten, but another choice of orbitals often changes a share by 10 to 60% of itself, and typically moves a centre by 0.1 eV, or by 0.3 for an early metal's d and 0.7 for a metal's p."}, "notes": ["Our DFT code projects the states on free atoms' orbitals, made orthogonal by Löwdin's method, and our own script averages over energy, so counts and shares are approximate.", "A shell's centre is the mean energy of the middle 80% of its filled states, over all its element's atoms, and its marks are the means around their 10% and 90% points. Its count includes its share of the bonds, so a formally empty shell has one too.", "What a shell has below the lowest energy that is counted, as in the 2s bands of N, O and F, is left out, so its count can be short.", "In our tests against measurement (in arXiv:1505.05245 and arXiv:2007.11150), r²SCAN put the d states of Zn and Cd 1.6 to 3.2 eV too high.", "Energies are from the valence-band top, and states are counted down to −12 eV, or −17 for Zn 3d. A shell may have gaps between its marks, so its centre is a mean and needn't be a level. Weight in a distant band can pull a mark far out, and the centre too.", "The shares of the highest filled and the lowest empty state are means over any states that are degenerate with them. Those within 0.3 eV can differ, since a flatter band nearby can outweigh that state.", "The rest of the states lies in shells that aren't named, such as most elements' outer s, or in no orbital, as between the atoms. Most metals' empty p shells aren't projected on, so their neighbours' counts and shares take in part of that weight.", "The empty d shell of Sr is projected on for the shares, and not for the counts.", "The d shell of Sr is wide enough to take in part of the neighbours' states, so its weight in the filled states can be too high.", "These states are calculated without spin–orbit coupling, which would split W 5d.", "The remaining notes are on the crystal's structure and ground state.", "In a wide-gap oxide of Ti, V, Nb, Ta, Mo or W, the gap in r²SCAN is typically 0 to 15% below the measured edge of absorption, by our tests."], "values": {"filled_shells": {"Zn 3d": {"electrons_per_atom": 9.9, "centre_eV": -4.03, "lower_mark_eV": -5.2, "upper_mark_eV": -1.6}, "W 5d": {"electrons_per_atom": 3.1, "centre_eV": -4.35, "lower_mark_eV": -5.6, "upper_mark_eV": -3.0}, "O 2p": {"electrons_per_atom": 5.1, "centre_eV": -2.27, "lower_mark_eV": -5.0, "upper_mark_eV": -0.5}}, "shares_within_0.3_eV_of_the_valence_band_top_percent": {"O 2p": 82, "Zn 3d": 14, "Sr 4d": 1, "the rest": 2}, "shares_within_0.3_eV_of_the_conduction_band_bottom_percent": {"W 5d": 63, "O 2p": 25, "Sr 4d": 7, "the rest": 5}, "shares_of_the_highest_filled_state_percent": {"O 2p": 80, "Zn 3d": 17, "Sr 4d": 1, "the rest": 2}, "shares_of_the_lowest_empty_state_percent": {"W 5d": 67, "O 2p": 17, "Sr 4d": 11, "Zn 3d": 1, "the rest": 4}}, "structure": {"cell": {"a": 5.575, "c": 8.031}, "sites": [["Sr", "4d", 0, 0.5, 0.25], ["Zn", "2a", 0, 0, 0], ["W", "2b", 0, 0, 0.5], ["O", "4e", 0, 0, 0.2608], ["O", "8h", 0.2187, 0.3024, 0]], "relaxed_in": "r²SCAN", "starting_structure": "a calculated one from the Materials Project"}, "ground_state": {"method": "r²SCAN", "program": "our DFT code", "energy_above_hull_meV_per_atom": 0, "magnetic_order": "none"}, "run_times": {"this_property": ["Our DFT code, r²SCAN single point with density of states, 2 runs (10 atoms, 6×6×6 k-mesh, 14×14×14 k-mesh for the density of states): 8 s each on 16 vCPUs (AMD EPYC).", "Of these, the runs added for the analysis of the shells used 2.1 vCPU-minutes.", "Of these, the runs added for the analysis of the band edges used 2.1 vCPU-minutes."]}}